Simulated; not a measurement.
{"formula": "MgBeO2", "space_group": "Pna2_1", "property": "effective masses", "method": {"name": "r²SCAN without spin–orbit coupling or phonons, as the bare bands' conductivity masses, averaged over each edge's carriers at 300 K", "program": "The DFT code and BoltzTraP2 26.3.1", "known_error": "In our tests against HSE06 with spin–orbit coupling, r²SCAN's mean masses were 8% off for the electrons of 12 semiconductors and 13% off for the holes of nine, which were mostly too light."}, "notes": ["A carrier's mass is the harmonic mean over directions.", "The distance to the next band is the least at one k-point, among the states within 0.1 eV of the edge.", "The remaining notes are on the crystal's structure and ground state.", "The gap in r²SCAN is typically 20 to 30% too narrow, by our tests."], "values": {"electron_mass_mₑ": 0.44, "electron_masses_by_direction_mₑ": {"along b": 0.43, "along a": 0.44, "along c": 0.46}, "electron_density_of_states_mass_mₑ": 0.44, "effective_density_of_conduction_states_at_300_K_per_cm3": 7.2e+18, "conduction_bottom_at": "Γ", "distance_to_the_next_conduction_band_eV": 3.07, "hole_mass_mₑ": 1.5, "hole_masses_by_direction_mₑ": {"along c": 0.66, "along b": 3.8, "along a": 6.1}, "hole_density_of_states_mass_mₑ": 2.3, "effective_density_of_valence_states_at_300_K_per_cm3": 8.7e+19, "valence_top_at": "Γ", "distance_to_the_next_valence_band_eV": 0.14}, "structure": {"cell": {"a": 5.135, "b": 6.017, "c": 4.679}, "sites": [["Mg", "4a", 0.099, 0.1213, 0], ["Be", "4a", 0.0703, 0.6247, 0.0152], ["O", "4a", 0.0468, 0.5982, 0.3634], ["O", "4a", 0.1083, 0.1504, 0.4261]], "relaxed_in": "r²SCAN", "starting_structure": "a calculated one from the Alexandria database"}, "ground_state": {"method": "r²SCAN", "program": "dft", "energy_above_hull_meV_per_atom": 103, "magnetic_order": "none"}, "run_times": {"this_property": ["r²SCAN single point with band energies, 2 runs (16 atoms, 72 k-points): 19 s (bands at 35 k-points) and 31 s (bands at 75 k-points) on 4 vCPUs (Intel Xeon).", "r²SCAN single point with band energies, 4 runs (16 atoms, 72 k-points): from 7 s (bands at 226 k-points) to 11 s (bands at 320 k-points) on 16 vCPUs (AMD EPYC), summing to 39 s.", "BoltzTraP2, band interpolation and Boltzmann transport (16 atoms, 6 bands, 510 irreducible k-points): 28 s on 4 vCPUs (AMD EPYC).", "Together these used 16 vCPU-minutes."]}}